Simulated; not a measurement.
{"formula": "RbPO3", "space_group": "Cmcm", "property": "effective masses", "method": {"name": "r²SCAN without spin–orbit coupling or phonons, as the bare bands' conductivity masses, averaged over each edge's carriers at 300 K", "program": "The DFT code and BoltzTraP2 26.3.1", "known_error": "We have no test on bands as narrow as its holes', whose masses depend strongly on the functional, and whose real carriers often hop as small polarons, while in our tests the electrons' masses of 12 semiconductors were 8% off HSE06's."}, "notes": ["A carrier's mass is the harmonic mean over directions.", "The distance to the next band is the least at one k-point, among the states within 0.1 eV of the edge.", "The remaining notes are on the crystal's structure and ground state.", "The gap in r²SCAN is typically 20 to 30% too narrow, by our tests."], "values": {"electron_mass_mₑ": 0.54, "electron_masses_by_direction_mₑ": {"along b": 0.52, "along a": 0.55, "along c": 0.55}, "electron_density_of_states_mass_mₑ": 0.53, "effective_density_of_conduction_states_at_300_K_per_cm3": 9.8e+18, "conduction_bottom_at": "Γ", "distance_to_the_next_conduction_band_eV": 2.12, "hole_mass_mₑ": 4.5, "hole_masses_by_direction_mₑ": {"along a": 2.5, "along b": 5.0, "along c": 14}, "hole_density_of_states_mass_mₑ": 4.9, "effective_density_of_valence_states_at_300_K_per_cm3": 2.7e+20, "valence_top_at": "Γ", "distance_to_the_next_valence_band_eV": 0.02}, "structure": {"cell": {"a": 5.969, "b": 12.996, "c": 4.83}, "sites": [["Rb", "4c", 0, 0.3459, 0.25], ["P", "4c", 0, 0.0792, 0.25], ["O", "4a", 0, 0, 0], ["O", "8g", 0.215, 0.1372, 0.25]], "relaxed_in": "r²SCAN", "starting_structure": "a calculated one from the Materials Project"}, "ground_state": {"method": "r²SCAN", "program": "dft", "energy_above_hull_meV_per_atom": 67, "magnetic_order": "none"}, "notes_on_the_results": {"notes": ["The remaining notes are on the crystal's structure and ground state.", "The crystal lies 67 meV per atom above another structure of this formula, a measured one (COD 2310557) in space group P2_1/c."]}, "run_times": {"this_property": ["r²SCAN single point with band energies, 2 runs (10 atoms, 48 k-points): 10 s (bands at 94 k-points) and 14 s (bands at 68 k-points) on 4 vCPUs (AMD EPYC).", "r²SCAN single point with band energies, 3 runs (10 atoms, 48 k-points): from 6 s (bands at 161 k-points) to 8 s (bands at 320 k-points) on 16 vCPUs (AMD EPYC), summing to 21 s.", "BoltzTraP2, band interpolation and Boltzmann transport (10 atoms, 4 bands, 295 irreducible k-points): 5 s on 4 vCPUs (AMD EPYC).", "Together these used 7.5 vCPU-minutes."]}}